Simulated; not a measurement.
{"formula": "Hg3HfSe2Cl6", "space_group": "P-3m1", "property": "refractive index and optical absorption", "method": {"name": "r²SCAN+rVV10 by independent particles, moved to HSE06's gap, without excitons, local fields, phonons or spin–orbit coupling", "program": "dft", "known_error": "In our tests on 54 crystals with direct gaps over 1.2 eV, it missed the refractive index measured below the gap by 3% on average, while Abbe numbers were about a quarter too high, and absorption near the edge was often only half the measured."}, "notes": ["Local fields would lower the index and the absorption most for light polarised perpendicular to its layers. In our tests on four layered semiconductors, that index less the one within the layers was 0.2 to 0.6 too high, so a large birefringence may be half the real one, and a small one many times too small or of the wrong sign. If p, d or f levels of Hg form a band edge, spin–orbit coupling mixes them, which can brighten a weak or forbidden transition, though not one that parity forbids, and can shrink the spread between polarisations.", "The remaining notes are on the crystal's structure and ground state.", "The gap of a halide in r²SCAN+rVV10 is typically 25 to 35% too narrow, by our tests."], "values": {"refractive_index_at_long_wavelengths": 2.11, "electronic_permittivity": 4.47, "refractive_index_at_589_nm": 2.2, "refractive_index_at_589_nm_by_polarisation": {"across c": 2.23, "along c": 2.13}, "birefringence_at_long_wavelengths": 0.085, "birefringence_at_589_nm": 0.101, "abbe_number": 18, "onset_of_direct_absorption_at_1_per_μm_eV": 4.3, "onset_above_band_gap_eV": 0.19, "onset_of_direct_absorption_at_10_per_μm_eV": 4.64, "direct_absorption_at_589_nm_per_μm": 0, "efficiency_of_an_ideal_solar_cell_0.5_μm_thick_by_direct_absorption_percent": 0.0}, "structure": {"cell": {"a": 7.589, "c": 6.83}, "sites": [["Hg", "3e", 0.5, 0, 0], ["Hf", "1b", 0, 0, 0.5], ["Se", "2d", "1/3", "2/3", 0.183], ["Cl", "6i", 0.154, 0.846, 0.7023]], "relaxed_in": "r²SCAN+rVV10", "starting_structure": "a calculated one from the Alexandria database"}, "ground_state": {"method": "r²SCAN+rVV10", "program": "dft", "energy_above_hull_meV_per_atom": 11, "magnetic_order": "none"}, "notes_on_the_results": {"notes": ["Every transition is moved up by 0.79 eV, which makes the least direct gap 4.22 eV, as in HSE06. The band gap in HSE06 is 4.11 eV, and without phonons nothing is absorbed between the two.", "The transition across r²SCAN+rVV10's least direct gap, at Γ, is forbidden or nearly so: its Kane energy 2|p|²/m is under 0.01 eV. The first transition at that point whose mean Kane energy is 1 eV or more lies 0.53 eV higher.", "Some polarisation reaches 1 per μm at 4.29 eV, and at 4.40 eV all of them do, a spread of 0.12 eV. By axis, it is first reached at 4.29 eV across c and 4.40 eV along c.", "Up to 11 eV, the mean ε₂, smoothed by 0.1 eV, has peaks of 9.7 at 5.1 eV, 8.0 at 6.0 eV and 4.0 at 7.5 eV.", "The onsets share the error of HSE06's gap. In our tests on crystals other than halides to which it gave 4 to 6 eV, HSE06 missed 14 measured band gaps by 0.4 eV on average, nearly always too narrow, and 28 edges of absorption by as much, either way.", "The remaining notes are on the crystal's structure and ground state.", "The crystal lies 11 meV per atom above another structure of this formula, a measured one (COD 1534926) in space group P2_1/c."]}, "run_times": {"this_property": ["HSE06 single point with band energies (12 atoms, 18 k-points, bands at 3 k-points): 37 s on 16 vCPUs (Intel Xeon).", "r²SCAN+rVV10 single point with independent-particle optics (12 atoms, 4×4×4 k-mesh, 146 bands, k·p interpolation between the k-points): 64 s on 4 vCPUs (Intel Xeon).", "r²SCAN+rVV10 single point with independent-particle optics (12 atoms, 4×4×4 k-mesh, 1 k-point for the optics, 31 empty bands): 48 s on 4 vCPUs (Intel Xeon).", "Together these used 17 vCPU-minutes."]}}